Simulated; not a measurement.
{"formula": "C4H8F4MoN2O4Zn", "space_group": "P3_121", "property": "relaxed structure and formation energy", "method": {"name": "r²SCAN+rVV10", "program": "dft", "known_error": "On molecular and organic crystals with hydrogen in our tests, none with a Hubbard U, it put 14 formation energies 0.1 eV per atom below their measured enthalpies, and made volumes 5% too small, on average. Its competing phases and elements may have used any of our builds. Put on one zero, their energies agreed within 0.13 meV per atom in nine of ten, but about one magnetic run in fifty ended in another state."}, "notes": ["The hull is built from a list of measured and predicted phases of these elements, in the same method. Most of those were relaxed by a learned potential and then loosely by DFT, which in a few left the potential's cell as it was.", "In our tests the cohesive energies of 22 transition metals missed by 0.4 eV per atom on average, and a compound carries its elements' errors in proportion.", "The formation energy leaves out zero-point energy, which matters with so much hydrogen.", "An organic compound can lie far above the hull and still keep, since its bonds change only over high barriers.", "The groups are judged by their atoms' distances, and leave out bonds to metals.", "A label such as N1 counts that element's sites, in the structure's order.", "Our list of phases has no other structure of this formula, so none was compared.", "The gap in r²SCAN+rVV10 is typically 20 to 30% too narrow, by our tests."], "structure": {"cell": {"a": 7.169, "c": 16.018}, "sites": [["N", "3a", 0.0737, 0, "1/3"], ["N", "3a", 0.4623, 0, "1/3"], ["H", "6c", 0.0534, 0.3669, 0.4062], ["H", "6c", 0.0396, 0.8896, 0.4555], ["H", "6c", 0.1063, 0.4958, 0.7888], ["H", "6c", 0.1638, 0.5361, 0.9401], ["Zn", "3a", 0.7689, 0, "1/3"], ["Mo", "3b", 0.4612, 0, "5/6"], ["C", "6c", 0.0587, 0.3944, 0.734], ["C", "6c", 0.0593, 0.2009, 0.7341], ["O", "6c", 0.103, 0.3815, 0.9334], ["O", "6c", 0.1665, 0.6915, 0.1131], ["F", "6c", 0.1556, 0.8433, 0.7805], ["F", "6c", 0.1933, 0.5082, 0.2577]], "relaxed_in": "r²SCAN+rVV10", "before_relaxation": {"source": "a measured one from the Crystallography Open Database", "space_group": "P3_121", "cell": {"a": 7.225, "c": 16.438}, "sites": [["N", "3a", 0.0823, 0, "1/3"], ["N", "3a", 0.4706, 0, "1/3"], ["H", "6c", 0.0567, 0.3767, 0.3972], ["H", "6c", 0.0764, 0.9193, 0.4493], ["H", "6c", 0.0781, 0.4765, 0.7824], ["H", "6c", 0.1408, 0.5005, 0.9374], ["Zn", "3a", 0.776, 0, "1/3"], ["Mo", "3b", 0.4423, 0, "5/6"], ["C", "6c", 0.0454, 0.3959, 0.7335], ["C", "6c", 0.0464, 0.2036, 0.7338], ["O", "6c", 0.0887, 0.3744, 0.9393], ["O", "6c", 0.1579, 0.6735, 0.1099], ["F", "6c", 0.1461, 0.8482, 0.7787], ["F", "6c", 0.2081, 0.5089, 0.252]]}}, "values": {"formation_energy_eV_per_atom": -1.115, "energy_above_hull_meV_per_atom": 142, "cohesive_energy_eV_per_atom": 4.52, "band_gap_eV": 3.0, "gap_is_direct": true, "least_direct_gap_eV": 3.0, "density_g_per_cm3": 2.69, "volume_Å3_per_atom": 9.9, "magnetic_order": "none", "covalent_groups_of_non_metals_per_formula_unit": {"C4H4N2": 1, "H2O": 2}, "dimensions_of_bonding": 3, "is_polar": false, "nearest_neighbours_Å": {"H–O": 0.97, "H–C": 1.08, "N–C": 1.34, "H–F": 1.7, "Mo–O": 1.71, "Zn–O": 2.03, "Zn–F": 2.06}, "neighbours": {"N1 and N2": "2 C at 1.34 Å (117° apart) and 1 Zn at 2.19 to 2.20 Å", "H1": "1 O at 0.98 Å, facing 1 O at 1.72 Å (O–H···O 161°)", "H2 and H3": "1 C at 1.08 Å", "H4": "1 O at 0.97 Å, facing 1 F at 1.70 Å (O–H···F 162°)", "Zn": "2 O at 2.03 Å, 2 F at 2.06 Å and 2 N at 2.19 and 2.20 Å [ZnO₂F₂N₂ octahedron, angles 86 to 94°]", "Mo": "2 O at 1.71 Å (104° apart) and 4 F (2 at 1.92 and 2 at 2.08 Å) [MoO₂F₄ octahedron, uneven bonds, angles 77 to 104°]", "C1 and C2": "1 H at 1.08 Å, 1 N at 1.34 Å and 1 C at 1.39 Å (N–C–C 121 to 122°)", "O1": "2 H at 0.97 and 0.98 Å (109° apart) and 1 Zn at 2.03 Å", "O2": "1 Mo at 1.71 Å", "F1": "1 Zn at 2.06 Å and 1 Mo at 2.08 Å (Zn–F–Mo 142°)", "F2": "1 H at 1.70 Å (bonded to another atom) and 1 Mo at 1.92 Å"}, "shortest_distances_of_other_pairs_Å": {"Zn–Mo": 3.92}, "lowest_mixture_of_other_formulas": [{"formula": "(NH4)2ZnF4", "space_group": "P2_1/c", "share_of_atoms": 0.402, "formation_energy_eV_per_atom": -1.304, "structure_is_by_analogy": true}, {"formula": "NH4MoO2F2·H2O", "space_group": "C2/c", "share_of_atoms": 0.232, "formation_energy_eV_per_atom": -1.442, "structure_is_from": "the Materials Project"}, {"formula": "C", "share_of_atoms": 0.135}, {"formula": "MoO2F", "space_group": "Imma", "share_of_atoms": 0.095, "formation_energy_eV_per_atom": -2.369, "structure_is_by_analogy": true}, {"formula": "ZnCO3", "space_group": "R-3c", "share_of_atoms": 0.074, "formation_energy_eV_per_atom": -1.623, "structure_is_from": "the Materials Project"}, {"formula": "C3H3O3N3", "space_group": "C2/c", "share_of_atoms": 0.048, "formation_energy_eV_per_atom": -0.711, "structure_is_from": "the Materials Project"}, {"formula": "CO2", "space_group": "Pa-3", "share_of_atoms": 0.013, "formation_energy_eV_per_atom": -1.384, "structure_is_from": "the Materials Project"}], "energy_above_that_mixture_meV_per_atom": 142}, "measured": ["Measured at 153 K: a = 7.225 Å and c = 16.438 Å (Maggard et al., Journal of the American Chemical Society, 2001; COD 4115645). The relaxed volume is 4.1% smaller. In the measured cell, the relaxed fractional coordinates put every atom but H within 0.14 Å of its measured place, and every H within 0.27 Å. A measured place of H is often rough, above all where it was found with X-rays, which hardly see H and put it too near the atom that it is bonded to.", "Measured: volume 10.32 Å³/atom (153 K, diffraction)."], "notes_on_the_results": {"notes": ["DFT reaches this structure both by itself and after a learned potential has taken the relaxation's first steps. No distortion of lower symmetry was looked for, except any that an order of spins or orbitals brings, so the crystal may be unstable against one.", "Through its 2 N, 2 O and 2 F, Zn shares corners with 2 Mo. Through its 2 O and 4 F, Mo shares corners with 2 Zn. That count leaves out C.", "The formation energy is relative to N₂ molecules, H₂ molecules, hcp Zn, bcc Mo, graphite, O₂ molecules and F₂ molecules.", "The relaxed crystal is itself among the listed phases, and the Materials Project or the COD lists a sample in its space group.", "No moments survive from a start with parallel spins.", "The band gap is direct, at a point near k = (0, 0, 0.17). The conduction bands are as low at A, to within 0.01 eV. Here k is in the reciprocal axes of the conventional cell."]}, "run_times": {"relaxation_and_ground_state": ["The learned potential PET-MAD, first guess at the structure, which DFT may not use (72 atoms): 26 s on 4 vCPUs (AMD EPYC).", "r²SCAN+rVV10 single point, 3 runs (72 atoms): from 20 s (81 k-points) to 27 s (36 k-points, spin-polarised) on 16 vCPUs (AMD EPYC), summing to 73 s.", "r²SCAN+rVV10 relaxation, 2 runs (72 atoms): 20 s (9 k-points, 9 steps) and 37 s (36 k-points, 8 steps) on 16 vCPUs (AMD EPYC).", "r²SCAN+rVV10 single point with band energies, 2 runs (72 atoms, 36 k-points): 17 s (bands at 6 k-points) and 21 s (bands at 15 k-points) on 16 vCPUs (AMD EPYC).", "Together these used 47 vCPU-minutes."]}}